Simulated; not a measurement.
{"series": "Knocking atoms off bare Si(111), with adatoms and rest atoms (2×2), along the normal", "what_changes": "the kicked atoms", "about": "These values are gathered from the members' own records, and the series may have further members that aren't given here. A pair of members is compared in the methods that have both. The methods disagree on it if two put it in opposite orders, each by more than any stated margin, and it's otherwise too close to tell if one is within that margin. Signs are counted likewise. A percentage is null where the mean size is within the margin. Agreement between methods doesn't show that they're right.", "quantities": [{"quantity": "the least kick that takes it off, in eV", "methods_and_checks": ["Molecular dynamics in r²SCAN in VASP, on few k-points, with each threshold found to within 3%. Where surfaces are compared, each has one site, chosen for its few bonds to the host, and beside a foreign atom if any is. It needn't be the easiest site. A group's atoms all get the same velocity, and the threshold for a recoil of just one of them could be quite different. A sample was searched again in other functionals. Three thresholds in r²SCAN were checked against electron-beam damage. A threshold's largest part is the energy to free an atom, which was checked by 24 elements' cohesive energies, without zero-point or spin–orbit terms. In r²SCAN those are a mean of 0.36 eV (6%) off, and the differences between elements 0.51 eV (25%), of which 94% have the right sign. The three thresholds meet the marks that were set beforehand, but those differences miss theirs, of 20%, so a comparison between elemental solids is rough."], "members": [{"member": "Si from atom 61, with 3 bonds to Si", "r²SCAN": 7.44}, {"member": "Si from atom 72, with 4 bonds to Si", "r²SCAN": 6.72}]}, {"quantity": "the frozen removal energy, in eV", "methods_and_checks": ["In VASP, on few k-points. The energy to take the kicked atoms far away with every atom frozen, theirs and the slab's, as single points on the r²SCAN structure. The slab and the free atoms are each neutral, and each the lowest that a few starting spins led to. The other methods start from r²SCAN's electronic states, and only rVV10 has long-range dispersion. Nothing relaxes, so it's more than a desorption energy. It can't be measured."], "members": [{"member": "Si from atom 61, with 3 bonds to Si", "r²SCAN": 6.54, "r²SCAN+rVV10": 6.69, "PBEsol": 6.74, "RPBE": 5.97, "HSE06": 6.58}, {"member": "Si from atom 72, with 4 bonds to Si", "r²SCAN": 6.0, "r²SCAN+rVV10": 6.14, "PBEsol": 6.43, "RPBE": 5.61, "HSE06": 6.1}], "agreement": {"margin": 0.1, "all methods": {"on_each_member's_sign": {"agree": 2, "disagree": 0}, "on_each_pair's_order": {"agree": 1, "disagree": 0}}, "r²SCAN+rVV10 against r²SCAN": {"on_each_member's_sign": {"agree": 2, "disagree": 0}, "on_each_pair's_order": {"agree": 1, "disagree": 0}, "mean_difference": 0.145, "mean_absolute_difference_as_percent_of_the_mean_size": 2.3, "mean_absolute_difference_in_changes_between_members_as_percent_of_their_mean_size": 1.9}, "PBEsol against r²SCAN": {"on_each_member's_sign": {"agree": 2, "disagree": 0}, "on_each_pair's_order": {"agree": 1, "disagree": 0}, "mean_difference": 0.315, "mean_absolute_difference_as_percent_of_the_mean_size": 5.0, "mean_absolute_difference_in_changes_between_members_as_percent_of_their_mean_size": 42.6}, "RPBE against r²SCAN": {"on_each_member's_sign": {"agree": 2, "disagree": 0}, "on_each_pair's_order": {"agree": 1, "disagree": 0}, "mean_difference": -0.48, "mean_absolute_difference_as_percent_of_the_mean_size": 7.7, "mean_absolute_difference_in_changes_between_members_as_percent_of_their_mean_size": 33.3}, "HSE06 against r²SCAN": {"on_each_member's_sign": {"agree": 2, "disagree": 0}, "on_each_pair's_order": {"agree": 1, "disagree": 0}, "mean_difference": 0.07, "mean_absolute_difference_as_percent_of_the_mean_size": 1.1, "mean_absolute_difference_in_changes_between_members_as_percent_of_their_mean_size": 11.1}}}]}